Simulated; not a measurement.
{"formula": "Pd5PbSb", "space_group": "P4/mmm", "property": "relaxed structure and formation energy", "method": {"name": "r²SCAN", "program": "our DFT code", "known_error": "On alloys and other crystals with few anions or none in our tests, it missed measured formation enthalpies by 0.05 eV per atom and volumes by 1.5% on average. Its competing phases and elements may have used any of our builds. Put on one zero, their energies agreed within 0.13 meV per atom in nine of ten, but about one magnetic run in fifty ended in another state."}, "notes": ["A learned potential took the relaxation's first steps, and DFT finished it. No distortion of lower symmetry was looked for, except any that an order of spins or orbitals brings, so the crystal may be unstable against one.", "The values with spin–orbit coupling rest on a further run, with no atom moved. All the others leave it out. In our tests on six compounds, our DFT code and VASP differed by 0.01 eV per atom on average in the coupling's effect on the formation energy.", "The hull is built from a list of measured and predicted phases of these elements, in the same method. Most of those were relaxed by a learned potential and then loosely by DFT, which in a few left the potential's cell as it was.", "In our tests the cohesive energies of 22 transition metals missed by 0.4 eV per atom on average, and a compound carries its elements' errors in proportion.", "Without spin–orbit coupling, which lowers free atoms of Tl, Pb, Bi and Po, the cohesive energy is too high.", "The states at the Fermi level are averaged over about 0.1 eV.", "A label such as Pd1 counts that element's sites, in the structure's order.", "The formation energy is relative to fcc Pd (ferromagnetic in r²SCAN, unlike the real metal; the moments lower that metal by about 10 meV per Pd atom), fcc Pb and rhombohedral Sb.", "Our list of phases has no other structure of this formula, so none was compared."], "values": {"formation_energy_eV_per_atom": -0.362, "energy_above_hull_meV_per_atom": 22, "cohesive_energy_eV_per_atom": 4.06, "band_gap_eV": 0.0, "states_at_fermi_level_per_eV_per_atom": 0.39, "unenhanced_sommerfeld_coefficient_mJ_per_K2_per_mol_of_atoms": 0.92, "density_g_per_cm3": 11.44, "volume_Å3_per_atom": 17.86, "magnetic_order": "none", "formation_energy_with_spin_orbit_eV_per_atom": -0.344, "band_gap_with_spin_orbit_eV": 0.0, "states_at_fermi_level_with_spin_orbit_per_eV_per_atom": 0.4, "dimensions_of_bonding": 3, "is_polar": false, "nearest_neighbours_Å": {"Pd–Sb": 2.65, "Pd–Pb": 2.89}, "neighbours": {"Pd1": "4 Pb at 2.89 Å and 8 Pd at 2.90 Å [cuboctahedron]", "Pd2": "2 Sb at 2.65 Å, 7 Pd (4 at 2.89, 2 at 2.90 and 1 at 3.37 Å) and 2 Pb at 2.90 Å", "Pb": "12 Pd (4 at 2.89 and 8 at 2.90 Å) [cuboctahedron]", "Sb": "8 Pd at 2.65 Å [cube]"}, "lowest_mixture_of_other_formulas": [{"formula": "Pd8Sb3", "space_group": "R-3c", "share_of_atoms": 0.524, "formation_energy_eV_per_atom": -0.45, "structure_is_from": "the Materials Project"}, {"formula": "Pd3Pb", "space_group": "Pm-3m", "share_of_atoms": 0.381, "formation_energy_eV_per_atom": -0.317, "structure_is_from": "the Materials Project"}, {"formula": "PdPb", "space_group": "Pnma", "share_of_atoms": 0.095, "formation_energy_eV_per_atom": -0.289, "structure_is_by_analogy": true}], "energy_above_that_mixture_meV_per_atom": 22}, "structure": {"cell": {"a": 4.084, "c": 7.495}, "sites": [["Pd", "1a", 0, 0, 0], ["Pd", "4i", 0, 0.5, 0.2752], ["Pb", "1c", 0.5, 0.5, 0], ["Sb", "1b", 0, 0, 0.5]], "relaxed_in": "r²SCAN", "before_relaxation": {"source": "a calculated one from the Alexandria database", "space_group": "P4/mmm", "cell": {"a": 4.111, "c": 7.586}, "sites": [["Pd", "1a", 0, 0, 0], ["Pd", "4i", 0, 0.5, 0.2757], ["Pb", "1c", 0.5, 0.5, 0], ["Sb", "1b", 0, 0, 0.5]]}}, "notes_on_the_results": {"notes": ["The relaxed crystal is itself among the listed phases, one from Alexandria.", "No lower state came from starting with parallel spins."]}, "run_times": {"relaxation_and_ground_state": ["The learned potential PET-MAD, first guess at the structure, which DFT may not use (7 atoms): 10 s on 4 vCPUs (Intel Xeon).", "Our DFT code, r²SCAN single point, 5 runs (7 atoms): from 6 s (294 k-points, light settings) to 25 s (294 k-points, spin-polarised, light settings) on 4 vCPUs, summing to 63 s.", "Our DFT code, r²SCAN relaxation (7 atoms, 294 k-points, 5 steps): 7 s on 16 vCPUs (Intel Xeon).", "Our DFT code, r²SCAN single point with band energies (7 atoms, 384 k-points, bands at 160 k-points): 17 s on 4 vCPUs (Intel Xeon 6975P-C).", "Our DFT code, r²SCAN single point with density of states (7 atoms, 144 k-points, 1,152-point k-mesh for the density of states): 11 s on 4 vCPUs (Intel Xeon 6975P-C).", "Our DFT code, r²SCAN+SOC single point with density of states (7 atoms, 144 k-points, 1,152-point k-mesh for the density of states): 27 s on 4 vCPUs (AMD EPYC 9R45).", "Together these used 10 vCPU-minutes."]}}